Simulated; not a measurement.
{"title": "A matched pair for the selective deposition of Mo: MoCl₅, with pyridine as the inhibitor, on Mo(110) and on HfO₂", "precursor": "MoCl₅ [molybdenum pentachloride]", "inhibitor": "pyridine", "co-reactant": "H₂ [hydrogen]", "series": ["Selective deposition: MoCl₅ [molybdenum pentachloride], after each inhibitor, on two surfaces. The first is bare Mo(110), and the second is amorphous HfO₂ with 6.7 OH per nm²", "Selective deposition: MoCl₅ [molybdenum pentachloride], after pyridine, on two surfaces. The first is bare Mo(110), and the second is each member in turn"], "method": "Plane-wave PAW DFT, on periodic slabs. Learned potentials quenched any glass and proposed the poses and paths, and r²SCAN+rVV10 refined the lowest, so it gives the structures, bond lengths and charges. The other functionals' energies are single points on those structures, with hybrids only where the slab has a gap. A lower pose or path may exist, and only a few sorts of first reaction were searched. On a layer those were up to three sorts at what is left of the surface, and one attack on the inhibitor.", "known_errors": "Such calculations failed our test of whether they predict a measured selectivity. A kinetic rule, which we fixed beforehand, turned their energies into a call of growth on one surface, on the other, or with no selectivity. It was right for 22 of 50 published cases (44%), where always saying “no selectivity” is right for 25. Of the 25 selective cases it got 6 and had 3 backwards, and it called 9 of the other 25 selective. Where all the functionals agreed it was right for 19 of 38. On 24 further cases it got 11, as does that same guess. This tests the slabs, the energies and that rule together, and says nothing of any one energy's accuracy. The simpler comparisons of rates that are given here weren't tested themselves, and neither they nor the methods' agreement should be read as a forecast of whether or where a film grows. Each surface is one small, ideal patch, which is taken to stay as it is. A rate is that of the most reactive site that was found, however scarce, so a face with few such sites can seem as reactive as one with many. Steps, grain boundaries, dirt, later reactions, the precursor's decomposition in the gas and the growth of nuclei are left out, so a ratio of first steps' rates isn't a film's selectivity. This method's transition states missed our check against measurements: r²SCAN+rVV10 put 18 of 19, mostly of small molecules on silicon and metals, lower against the gas than experiments do, and was off by 0.38 eV on average (76% of their mean size, or 3.7 decades in a rate at 250 °C), and rev-vdW-DF2 by 0.30 eV (59%). A second check judged r²SCAN+rVV10's mean errors by pass marks that we fixed beforehand. Its measurements are mostly of small molecules, and its desorptions mostly of weakly bound ones, near 200 K. The 55 free-energy barriers to desorption from metals were 22% off, mostly too high, which passes, but is no better than guessing one value for all (rev-vdW-DF2 was 30% off, mostly too low, and misses). Without Au and Ag r²SCAN+rVV10's error is 32%, which would miss. The 31 on bare oxides and graphite were 18% off, which passes (rev-vdW-DF2 was 29% off, and misses). The 20 prefactors of desorption were 1.5 decades off, mostly too high, which only just passes, but is no better than guessing one value for all. The 16 free-energy barriers to a first reaction on metals were 26% off, mostly too low, which misses (rev-vdW-DF2 was 26% off, mostly too low, and misses). The 14 free-energy barriers to a layer's decomposition on metals were 51% off, mostly too high, which misses, and is no better than guessing one value for all (rev-vdW-DF2 was 50% off, and misses). The worst was four times too high, in a perfect layer that left its fragments no free site, and 3 more layers gave no value. The 10 chances that a precursor reacts at a collision were 4.2 decades off, too high in 8, which misses, and is no better than guessing one value for all (rev-vdW-DF2 was 4.0 decades off, too high in 8, and misses). About half of those references are our estimates from the dose that saturates a face, whereas the calculation is for its best site. The 12 chances that H₂ or CH₄ reacts at a collision with a metal were 1.6 decades off, too high in 12, which passes (rev-vdW-DF2 was 1.0 decades off, too high in 10, and passes). The 43 full layers' densities were 27% off, which misses. On metals the outcome was right for 42 of 43 molecules that react on heating, and 18 of 27 that leave whole, which misses. Another 5 of its slowest cases hadn't ended. No rate was checked for a precursor of Mo, Ru or Hf, on a native oxide, or for any precursor on a layer.", "definitions": "Energies are electronic ones, in eV, with no zero-point term. A binding energy, a top and a reaction energy count from the surface and the molecule apart, and are negative where they lie lower. A reaction's top is its highest saddle, or what stands in for one, and its products may lie higher still. Its barrier is that top above the whole molecule's bound state, as it's given. No barrier was searched between that state and the gas or a path's start, so the desorption barrier is taken as the binding's size. A reaction's values are those of the site where its path was followed, and its product may lie lower at another. A table of the fastest reaction's rates takes each method's own fastest at each temperature. But on a layer each reaction's way in from the gas was followed too, and gives the top where it's the harder step. A layer's loss counts from the intact layer, with any co-reactant apart. It's that of one of the better-held molecules, so a weaker one may go sooner, and the last ones later. A method that has no value for it is given r²SCAN+rVV10's in the fates. Those and the uptakes are a freshly dosed layer's, before any co-reactant. A star marks what is bound to the surface, and ·H a molecule or ligand that has taken up a hydrogen.", "rates": {"about": "Rates are by transition-state theory, from each named method's energies on r²SCAN+rVV10's structures, with a value for each temperature. The spread is the range of the methods' logarithms. rev-vdW-DF2 and optB88-vdW are close kin, so their agreement shows little. Gases are ideal, with their translation, rigid rotation, symmetry number and spin. Calculated vibrations are r²SCAN+rVV10's harmonic ones, of the whole molecule and of the surface's light atoms that it engages. A small imaginary one counts as real, and any under 50 cm⁻¹ is raised to that. Vibrations from the clean face are r²SCAN+rVV10's harmonic ones for the same sort of state without the inhibitor, so they leave out any entropy that crowding takes. Estimated vibrations come from a rule of ours, which turns a gas's rigid motions into soft vibrations and is fitted to calculated ones, so their prefactors are only typical ones. On 919 calculated states, most of them outside that fit, it misses the free energy's thermal part by 12% on average (about 13-fold in a rate at 280 °C), and by far more with bulky ligands, so it's shifted to match a like calculated state where there is one. Every site is taken to cover 0.2 nm², to match the calculated one, to ignore its neighbours and to trap each molecule that strikes it while it's empty. Desorption follows from that by detailed balance. “At once” marks a constant over kT/h, about 10¹³ s⁻¹, where this theory fails and no spread is given. A reaction's rate is how fast an unreacted site is converted for good, if that were its only reaction. A product can fall back until its by-product leaves, or until a further step uses it up, which is assumed to take a second. Only the time that a site spends unreacted is counted, so a rate can exceed that step's. A reaction with no barrier, whose product lies below the bound molecule, is taken straight from the gas, with no wait as that molecule, so its rate is an upper limit. A layer's group that leaves as a molecule counts as lost only once it's in the gas. An H atom that splits off an arriving molecule on a metal is assumed not to return. The rate includes the wait for a molecule, so it can't exceed the collisions, and methods that all reach that limit may still differ on the barrier. Tunnelling, other conformers and a weakly bound molecule's free gliding are left out, so the spread isn't the whole error. These are single steps on an ideal face, and not rates of growth.", "celsius": [250, 400, 550], "pressures_Pa": {"precursor": 10, "inhibitor": 100, "co-reactant": 100}}, "surfaces": {"Mo(110)": {"is": "bare Mo(110)", "work_function_eV": {"r²SCAN+rVV10": 4.74}}, "HfO₂": {"is": "amorphous HfO₂ with 6.7 OH per nm²", "note": "This is one patch of 1.2 nm² of one glass, whose sites differ from each other and from other patches'.", "slab's_band_edges_from_the_vacuum_eV": {"r²SCAN+rVV10": {"highest_filled": -5.69, "lowest_empty": -1.4}, "HSE06-D3(BJ)": {"highest_filled": -6.39, "lowest_empty": -1.07}}}}, "precursor_on_the_clean_surfaces": {"Mo(110)": {"cell": "1.12 nm², 64 atoms before the gas, 3×3 k-points and 510 eV", "doubts": ["Some of these results are doubtful; see the notes after them."], "whole_molecule": {"held_by": "4 bonds between its Mo and the face's Mo and 8 bonds between its Cl and the face's Mo", "shortest_distances_Å": {"its Mo to the face's Mo": 2.58, "its Cl to the face's Mo": 2.41}, "its_most_stretched_bond": "Mo–Cl, by 16%", "bader_charge_of_the_bound_molecule_e": -1.8, "binding_energy_eV": {"r²SCAN+rVV10": -6.78, "rev-vdW-DF2": -6.31, "optB88-vdW": -6.23, "spread": "0.55 eV (8%)"}, "vibrations": "calculated", "desorption": {"log10_prefactor_per_second_at_400_C": 17.4, "log10_rate_constant_per_second": {"r²SCAN+rVV10": [-46.6, -32.3, -23.3], "rev-vdW-DF2": [-42.0, -28.8, -20.4], "optB88-vdW": [-41.3, -28.2, -19.9], "spread": [5.3, 4.1, 3.4]}}}, "fastest_reaction_by_r²SCAN+rVV10_at_400_C": {"equation": "MoCl₅ → MoCl₄* + Cl*", "doubts": ["Some of these results are doubtful; see the notes after them."], "sort": "scission of its Mo–Cl bond", "bader_charge_of_the_gas's_atoms_at_its_end_e": -2.19, "reaction_energy_eV": {"r²SCAN+rVV10": -7.56, "rev-vdW-DF2": -6.98, "optB88-vdW": -6.85, "spread": "0.71 eV (9%)"}, "vibrations": "calculated", "notes_on_the_results": {"doubts": ["No barrier was found on the path to its product, so its rate is an upper limit."]}}, "log10_rate_of_the_fastest_reaction_per_site_per_second": {"r²SCAN+rVV10": [4.1, 4.1, 4.0], "rev-vdW-DF2": [4.1, 4.1, 4.0], "optB88-vdW": [4.1, 4.1, 4.0], "spread": [0.0, 0.0, 0.0]}, "notes_on_the_results": {"doubts": ["The search for poses also met a reacted state (MoCl₅ → MoCl₃* + Cl* + Cl*) at about -7.7 eV in r²SCAN+rVV10, below the bound molecule and every product on the surface that is given. No path to it is given, so the molecule may be held more firmly than these values and rates suggest."]}}, "HfO₂": {"cell": "1.19 nm², 105 atoms before the gas, 1×1 k-points and 540 eV", "doubts": ["Some of these results are doubtful; see the notes after them."], "whole_molecule": {"held_by": "1 bond between its Mo and the face's O, 2 bonds between its Cl and the face's Hf and 2 hydrogen bonds between its Cl and the face's H", "shortest_distances_Å": {"its Mo to the face's O": 1.77, "its Cl to the face's Hf": 2.7, "its Cl to the face's H": 2.26}, "its_most_stretched_bond": "Mo–Cl, by 14%", "bader_charge_of_the_bound_molecule_e": -0.58, "binding_energy_eV": {"r²SCAN+rVV10": -2.93, "rev-vdW-DF2": -2.46, "optB88-vdW": -2.71, "HSE06-D3(BJ)": -3.1, "ωB97M-V": -3.12, "spread": "0.66 eV (23%)"}, "vibrations": "calculated", "desorption": {"log10_prefactor_per_second_at_400_C": 17.8, "log10_rate_constant_per_second": {"r²SCAN+rVV10": [-9.3, -3.2, 0.6], "rev-vdW-DF2": [-4.7, 0.4, 3.5], "optB88-vdW": [-7.1, -1.5, 2.0], "HSE06-D3(BJ)": [-10.8, -4.4, -0.4], "ωB97M-V": [-11.0, -4.6, -0.5], "spread": [6.3, 5.0, 4.0]}}}, "fastest_reaction_by_r²SCAN+rVV10_at_400_C": {"equation": "O–H* + MoCl₅ → O–MoCl₄* + HCl", "doubts": ["Some of these results are doubtful; see the notes after them."], "sort": "exchange of its Cl with the face's O–H", "lengths_at_its_top_Å": {"O–H, parting": 2.71, "H–Cl, forming": 1.29, "Mo–O, forming": 1.71}, "barrier_eV": {"r²SCAN+rVV10": 0.99, "rev-vdW-DF2": 0.82, "optB88-vdW": 0.83, "HSE06-D3(BJ)": 0.74, "ωB97M-V": 0.88, "spread": "0.25 eV (25%)"}, "top_eV": {"r²SCAN+rVV10": -1.94, "rev-vdW-DF2": -1.63, "optB88-vdW": -1.88, "HSE06-D3(BJ)": -2.36, "ωB97M-V": -2.24, "spread": "0.73 eV (38%)"}, "reaction_energy_with_the_by_product_in_the_gas_eV": {"r²SCAN+rVV10": -1.57, "rev-vdW-DF2": -1.34, "optB88-vdW": -1.49, "HSE06-D3(BJ)": -1.96, "ωB97M-V": -1.87, "spread": "0.62 eV (39%)"}, "the_same_with_the_product_settled_to_a_lower_form_which_the_rates_do_not_use_eV": {"r²SCAN+rVV10": -2.19, "rev-vdW-DF2": -1.84, "optB88-vdW": -2.0, "HSE06-D3(BJ)": -2.39, "ωB97M-V": -2.46, "spread": "0.62 eV (28%)"}, "desorption_barrier_of_the_by_product_eV": {"r²SCAN+rVV10": 0.6, "rev-vdW-DF2": 0.53, "optB88-vdW": 0.63, "HSE06-D3(BJ)": 0.62, "ωB97M-V": 0.54, "spread": "0.10 eV (17%)"}, "vibrations": "calculated and estimated", "notes_on_the_results": {"doubts": ["Its saddle is very loose, or another motion's."]}}, "log10_rate_of_the_fastest_reaction_per_site_per_second": {"r²SCAN+rVV10": [4.1, 4.0, 4.0], "rev-vdW-DF2": [4.1, 4.1, 4.0], "optB88-vdW": [4.1, 4.1, 4.0], "HSE06-D3(BJ)": [4.1, 4.1, 4.0], "ωB97M-V": [4.1, 4.1, 4.0], "spread": [0.0, 0.1, 0.0]}, "other_reactions": [{"r²SCAN+rVV10": {"top_eV": -2.58, "reaction_energy_eV": -3.57}}], "notes_on_the_results": {"doubts": ["The face has rearranged under the bound molecule, in that 1 of its Hf–O and 1 of its O–H bonds parted. The binding includes that, and no barrier to it was searched for.", "D3's coefficients for Mo switch near these structures, by a step of about 0.10 eV for each such atom, so HSE06-D3(BJ)'s values are less sure."]}}}, "inhibitor_on_the_clean_surfaces": {"Mo(110)": {"cell": "1.12 nm², 64 atoms before the gas, 3×3 k-points and 510 eV", "whole_molecule": {"held_by": "1 bond between its N and the face's Mo and 9 bonds between its C and the face's Mo", "shortest_distances_Å": {"its N to the face's Mo": 2.08, "its C to the face's Mo": 2.2}, "its_most_stretched_bond": "C–N, by 6%", "bader_charge_of_the_bound_molecule_e": -1.15, "binding_energy_eV": {"r²SCAN+rVV10": -3.17, "rev-vdW-DF2": -2.86, "optB88-vdW": -2.65, "spread": "0.52 eV (16%)"}, "vibrations": "calculated", "desorption": {"log10_prefactor_per_second_at_400_C": 17.9, "log10_rate_constant_per_second": {"r²SCAN+rVV10": [-12.4, -5.6, -1.4], "rev-vdW-DF2": [-9.4, -3.3, 0.6], "optB88-vdW": [-7.4, -1.7, 1.8], "spread": [5.0, 3.9, 3.2]}}}, "fastest_reaction_by_r²SCAN+rVV10_at_400_C": {"equation": "pyridine → C₅H₄N* + H*, by C–H scission", "doubts": ["Some of these results are doubtful; see the notes after them."], "sort": "scission of one of its C–H bonds", "lengths_at_its_top_Å": {"C–H, parting": 1.66}, "bader_charge_of_the_gas's_atoms_at_its_end_e": -1.78, "barrier_eV": {"r²SCAN+rVV10": 0.82, "rev-vdW-DF2": 0.76, "optB88-vdW": 0.78, "spread": "0.06 eV (7%)"}, "top_eV": {"r²SCAN+rVV10": -2.35, "rev-vdW-DF2": -2.1, "optB88-vdW": -1.87, "spread": "0.48 eV (20%)"}, "reaction_energy_eV": {"r²SCAN+rVV10": -3.29, "rev-vdW-DF2": -2.95, "optB88-vdW": -2.74, "spread": "0.55 eV (17%)"}, "vibrations": "calculated", "log10_prefactor_per_second_at_400_C": 13.5, "notes_on_the_results": {"doubts": ["By r²SCAN+rVV10 at 400 °C its H could return within a second, so its rate holds only if that H is carried off."]}}, "log10_rate_of_the_fastest_reaction_per_site_per_second": {"r²SCAN+rVV10": [5.4, 5.4, 5.3], "rev-vdW-DF2": [5.4, 5.4, 5.3], "optB88-vdW": [5.4, 5.4, 5.3], "spread": [0.0, 0.0, 0.0]}}, "HfO₂": {"cell": "1.19 nm², 105 atoms before the gas, 1×1 k-points and 540 eV", "whole_molecule": {"held_by": "1 bond between its N and the face's Hf", "shortest_distances_Å": {"its N to the face's Hf": 2.52}, "bader_charge_of_the_bound_molecule_e": 0.04, "binding_energy_eV": {"r²SCAN+rVV10": -1.37, "rev-vdW-DF2": -1.19, "optB88-vdW": -1.4, "HSE06-D3(BJ)": -1.48, "ωB97M-V": -1.47, "spread": "0.29 eV (21%)"}, "vibrations": "calculated", "desorption": {"log10_prefactor_per_second_at_400_C": 16.8, "log10_rate_constant_per_second": {"r²SCAN+rVV10": [5.1, 7.7, 9.3], "rev-vdW-DF2": [6.8, 9.0, 10.4], "optB88-vdW": [4.7, 7.5, 9.1], "HSE06-D3(BJ)": [4.0, 6.9, 8.6], "ωB97M-V": [4.1, 7.0, 8.7], "spread": [2.8, 2.1, 1.8]}}}, "reactions": "None was found, of the sorts that are searched."}}, "inhibitor_layers": {"Mo(110)": {"form": "a layer of C₅H₄N from pyridine, held by N–Mo and C–Mo bonds (pyridine → C₅H₄N* + ½ H₂)", "molecules_in_the_cell": 7, "molecules_per_nm2": 4.6, "height_Å": 5.1, "bonds_to_the_face": {"C–Mo": {"for_each_molecule": 2.7, "mean_Å": 2.32}, "N–Mo": {"for_each_molecule": 2.3, "mean_Å": 2.28}}, "share_of_the_face_hidden_from_above": 0.93, "widest_opening_from_above_Å": 1.1, "widest_opening_with_one_missing_Å": 1.5, "energy_of_adding_the_first_eV": {"r²SCAN+rVV10": -2.46, "rev-vdW-DF2": -2.28, "optB88-vdW": -2.1, "spread": "0.36 eV (15%)"}, "loss_by_H₂": {"equation": "C₅H₄N* + H₂ → pyridine + H*", "doubts": ["Some of these results are doubtful; see the notes after them."], "top_eV": {"rev-vdW-DF2": 0.14, "optB88-vdW": 0.24}, "reaction_energy_with_the_by_product_in_the_gas_eV": {"r²SCAN+rVV10": 0.96, "rev-vdW-DF2": 0.82, "optB88-vdW": 0.85, "spread": "0.14 eV (15%)"}, "vibrations": "calculated", "log10_rate_per_molecule_per_second": {"r²SCAN+rVV10": [-5.9, -0.7, 1.7], "rev-vdW-DF2": [-2.7], "optB88-vdW": [-2.4, 1.1, 1.9]}, "notes_on_the_results": {"doubts": ["Its path passes through a minimum at -1.45 eV in r²SCAN+rVV10, and its rate includes the wait there, with another state's vibrations standing in for that minimum's.", "Its saddle is DFT's version of a proposed path's top, and wasn't joined to the reactants and the product, so a higher one may lie on the way.", "The saddle relaxes back to a split H₂, whose energy is known only in r²SCAN+rVV10. The other methods' rates shift that by their median difference in 35 like losses on this face.", "The layer is crowded, in that its weakest molecule gains 1.4 eV less than a lone one in r²SCAN+rVV10. Any one molecule's loss can relieve that, so a fast loss may only thin the layer."]}}}, "HfO₂": {"form": "a layer of whole pyridine molecules (pyridine → pyridine*)", "doubts": ["Some of these results are doubtful; see the notes after them."], "molecules_in_the_cell": 2, "molecules_per_nm2": 1.7, "height_Å": 3.2, "bonds_to_the_face": {"N–Hf": {"for_each_molecule": 1.0, "mean_Å": 2.47}}, "share_of_the_face_hidden_from_above": 0.38, "widest_opening_from_above_Å": 7.4, "widest_opening_with_one_missing_Å": 9.1, "face's_protons_left_in_the_cell": {"O–H": 8}, "energy_of_adding_the_first_eV": {"r²SCAN+rVV10": -1.37, "rev-vdW-DF2": -1.19, "optB88-vdW": -1.4, "HSE06-D3(BJ)": -1.48, "ωB97M-V": -1.47, "spread": "0.29 eV (21%)"}, "notes_on_the_results": {"doubts": ["By r²SCAN+rVV10 this form wouldn't be taken up in 100 s at 100 Pa and then stay for a second, between 100 and 300 °C, so the layer may not form.", "The layer that we call full hides 38% of the face, not counting the face's own groups, and has an opening 7.4 Å wide. One more molecule can be added, and only our criterion on its energy stops the layer there."]}}}, "precursor_on_a_full_layer": {"Mo(110)": {"cell": "1.54 nm², with 158 atoms in the slab and its layer, 2×2 k-points and a cutoff of 510 eV", "doubts": ["Some of these results are doubtful; see the notes after them."], "not_searched": ["No further reaction was searched, since in the learned potential the precursor reacts freely with the face itself."], "whole_molecule": {"held_by": "the charge that it has traded with the surface, with no bond or hydrogen bond, going by distances", "shortest_distances_Å": {"its Cl to an inhibitor's H": 2.54}, "height_of_its_Mo_above_the_undisturbed_layer's_highest_heavy_atom_Å": 2.6, "bader_charge_of_the_bound_molecule_e": -0.9, "binding_energy_eV": {"r²SCAN+rVV10": -2.51, "rev-vdW-DF2": -2.02, "optB88-vdW": -2.28, "spread": "0.49 eV (20%)"}, "vibrations": "estimated", "desorption": {"log10_prefactor_per_second_at_400_C": 16.8, "log10_rate_constant_per_second": {"r²SCAN+rVV10": [-6.0, -0.9, 2.3], "rev-vdW-DF2": [-1.2, 2.8, 5.4], "optB88-vdW": [-3.7, 0.9, 3.8], "spread": [4.8, 3.7, 3.1]}}}, "fastest_reaction_by_r²SCAN+rVV10_at_400_C": {"equation": "MoCl₅ → MoCl₄* + Cl*, where the product has changes beyond this equation (1 more Cl parted from the Mo)", "doubts": ["Some of these results are doubtful; see the notes after them."], "sort": "scission of its Mo–Cl bond", "reaction_energy_eV": {"r²SCAN+rVV10": -2.32, "rev-vdW-DF2": -1.68, "optB88-vdW": -1.66, "spread": "0.66 eV (28%)"}, "vibrations": "from the clean face and estimated", "notes_on_the_results": {"doubts": ["No barrier was found on the path to its product. By r²SCAN+rVV10 at 400 °C its product mostly falls back, so its rate rests on the assumed further step, and would be higher if that is quicker.", "That nothing hinders its way from the gas is the learned potential's finding alone.", "Other bonds changed too, or an inhibitor was pushed up, and the energies include that."]}}, "note_on_the_rates": "They take the molecule to wait as the bound ion, whose coverage isn't known. An empty site's rate, which is an upper limit, has a log10 of 2.3 at 400 °C in r²SCAN+rVV10.", "log10_rate_of_the_fastest_reaction_per_site_per_second": {"r²SCAN+rVV10": [-3.0, -2.6, -2.4], "rev-vdW-DF2": [-4.4, -3.7, -4.6], "optB88-vdW": [-7.1, -5.8, -5.2], "spread": [4.1, 3.2, 2.8]}, "notes_on_the_results": {"doubts": ["The bound precursor is partly or wholly an ion, with no bond to the face or the layer. Such ions repel, so this binding holds only for about one to a cell, and doesn't show that they would fill the sites. No hybrid checked that transfer of charge, which semilocal functionals tend to overstate."]}}, "HfO₂": "It wasn't calculated, since this layer isn't shown to stay at any of these temperatures, by any of the methods."}, "precursor_on_a_layer_with_one_molecule_missing": {"Mo(110)": {"cell": "1.54 nm², with 148 atoms in the slab and its layer, 2×2 k-points and a cutoff of 510 eV", "doubts": ["Some of these results are doubtful; see the notes after them."], "not_searched": ["No further reaction was searched, since in the learned potential the precursor reacts freely with the face itself."], "whole_molecule": {"held_by": "the charge that it has traded with the surface, with no bond or hydrogen bond, going by distances", "shortest_distances_Å": {"its Cl to the face's Mo": 3.49}, "height_of_its_Mo_above_the_undisturbed_layer's_highest_heavy_atom_Å": 1.6, "bader_charge_of_the_bound_molecule_e": -0.99, "binding_energy_eV": {"r²SCAN+rVV10": -2.58, "rev-vdW-DF2": -1.99, "optB88-vdW": -2.3, "spread": "0.59 eV (23%)"}, "vibrations": "estimated", "desorption": {"log10_prefactor_per_second_at_400_C": 16.8, "log10_rate_constant_per_second": {"r²SCAN+rVV10": [-6.6, -1.4, 1.9], "rev-vdW-DF2": [-1.0, 3.0, 5.5], "optB88-vdW": [-3.9, 0.7, 3.6], "spread": [5.6, 4.4, 3.6]}}}, "fastest_reaction_by_r²SCAN+rVV10_at_400_C": {"equation": "MoCl₅ → MoCl₄* + Cl*", "doubts": ["Some of these results are doubtful; see the notes after them."], "sort": "scission of its Mo–Cl bond", "reaction_energy_eV": {"r²SCAN+rVV10": -3.24, "rev-vdW-DF2": -2.6, "optB88-vdW": -2.65, "spread": "0.64 eV (20%)"}, "vibrations": "from the clean face and estimated", "notes_on_the_results": {"doubts": ["No barrier was found on the path to its product, so its rate is an upper limit.", "That nothing hinders its way from the gas is the learned potential's finding alone."]}}, "log10_rate_of_the_fastest_reaction_per_site_per_second": {"r²SCAN+rVV10": [4.1, 4.1, 4.0], "rev-vdW-DF2": [4.1, 3.9, 1.1], "optB88-vdW": [4.1, 4.0, 1.4], "spread": [0.0, 0.2, 2.9]}, "other_reactions": [{"equation": "MoCl₅ → its products* (Mo–Cl parted)", "doubts": ["Some of these results are doubtful; see the notes after them."], "r²SCAN+rVV10": {"reaction_energy_eV": -2.87}, "notes_on_the_results": {"doubts": ["No barrier was found.", "That nothing hinders its way from the gas is the learned potential's finding alone.", "Its product has a MoCl₄ with no bond to the face or the layer. Whether that would stay wasn't calculated."]}}], "notes_on_the_results": {"doubts": ["The bound precursor is partly or wholly an ion, with no bond to the face or the layer. Such ions repel, so this binding holds only for about one to a cell, and doesn't show that they would fill the sites. No hybrid checked that transfer of charge, which semilocal functionals tend to overstate."]}}, "HfO₂": "It wasn't calculated, since this layer isn't shown to stay at any of these temperatures, by any of the methods."}, "comparison": {"about": "These are calculated steps on ideal slabs, and no forecast of whether or where a film grows, even where the methods agree. A rule that we built on such steps called 22 of 50 published cases of selective deposition rightly (44%), where always saying “no selectivity” gets 25. What follows comes from the same states as the rates above. The precursor's uptake is how often an empty site gains it for at least a second. Where the bound molecule stays that long, every collision is assumed to count, less any that a calculated saddle before that state turns back. Otherwise it's the collisions times the chance of its likeliest reaction that leaves its central atom there. It has a range where a product can fall back or carry that atom off, or where the whole molecule, if it ignored its neighbours, would fill most sites but leaves within a second, as the further step that uses that state up takes a second or no time. Where r²SCAN+rVV10 has a by-product leave within that second, its calculated exit is the further step, and gives no range. By our own criterion the inhibitor stays where a lone molecule takes the layer's form within 100 s at 100 Pa, and then can't return to the gas within a second. A form that loses an H to a metal, or an acidic one to a bare metallic nitride's N or a metal's adsorbed O (whose hop to the metal is assumed), stays instead unless it's over 0.2 eV uphill in free energy, with that H adsorbed or gone as H₂ at 0.1 Pa, and always where we lack the H's energy. The layer is then taken to be complete, unless heat removes one of its molecules, or takes one over the top of a scission on a metal (other than a β hydrogen's), within a second, which may only thin it, and the precursor then has no rate. Nor has it where a form that wouldn't last crosses such a top, or loses one of two fragments other than H, sooner than it returns to the gas. Otherwise, where no form stays the surface is taken to be clean, though a few molecules may still break there, and where only another form does, whose layer wasn't calculated, the precursor has no rate. A layer is full by our own cut-off on what a further molecule gains, and a missing molecule's site is as it was before the inhibitor came. Further bonds, cross-links and reactions of a molecule's leftover ligands are left out, and only a few sorts of loss were searched. A form that has given off a by-product is assumed not to return, though on a hydroxylated oxide it might, by taking a neighbouring OH's proton.", "the_inhibitor's_fate": {"Mo(110)": {"note": "These leave out its decomposition, which has no calculated rate.", "r²SCAN+rVV10": ["stays unless it decomposes", "stays unless it decomposes", "stays unless it decomposes"], "rev-vdW-DF2": ["stays unless it decomposes", "stays unless it decomposes", "stays unless it decomposes"], "optB88-vdW": ["stays unless it decomposes", "stays unless it decomposes", "stays unless it decomposes"]}, "HfO₂": {"r²SCAN+rVV10": ["doesn't stay", "doesn't stay", "doesn't stay"], "rev-vdW-DF2": ["doesn't stay", "doesn't stay", "doesn't stay"], "optB88-vdW": ["doesn't stay", "doesn't stay", "doesn't stay"], "HSE06-D3(BJ)": ["doesn't stay", "doesn't stay", "doesn't stay"], "ωB97M-V": ["doesn't stay", "doesn't stay", "doesn't stay"]}}, "log10_of_the_precursor's_uptake_on_Mo(110)_over_that_on_HfO₂": {"without the inhibitor": {"r²SCAN+rVV10": [0.0, 0.0, 0.0], "rev-vdW-DF2": [0.0, 0.0, 0.0], "optB88-vdW": [0.0, 0.0, 0.0], "spread": [0.0, 0.0, 0.0]}}, "at_400_C": {"the inhibitor": "By r²SCAN+rVV10, on Mo(110) the inhibitor stays unless it decomposes, and on HfO₂ it doesn't stay. On Mo(110) H₂ removes a better-held molecule of the layer in very roughly 10^1 s (C₅H₄N* + H₂ → pyridine + H*, +1.0 eV), which may only thin it, as it's crowded. What that leaves can differ from the calculated gap. On Mo(110) no rate is given for the layer's loss by heat. The film's own surface is like Mo(110), so in this model further doses of the inhibitor would fare on the film as they do there.", "without the inhibitor": "By r²SCAN+rVV10, on Mo(110) the precursor binds by 6.8 eV and stays, and is assumed to be taken up at every collision, which is an upper limit, as any barrier on its way in is left out. On HfO₂ the precursor binds by 2.9 eV and stays, and is assumed to be taken up at every collision, which is an upper limit, as any barrier on its way in is left out. On HfO₂ the face has to rearrange to reach its bound state. Its calculated uptake is within tenfold on the two by all 3 methods. It's over 1 s⁻¹ on both by all 3 methods."}}}